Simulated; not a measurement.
{"formula": "MgB2", "space_group": "P6/mmm", "property": "the optical frequencies, with the atoms that move in each", "method": {"name": "lattice dynamics at Γ, starting from the crystal as relaxed in vdW-DF2", "program": "VASP 6.6.1", "run_in": "vdW-DF2", "as_run": ["VASP calculated the vibrations at Γ from displacements in vdW-DF2, for the relaxed crystal."], "in_general": "The harmonic frequencies at the zone centre of the primitive cell are calculated in the ground state's own method and magnetic order, for a metal or an insulator. They leave out the longitudinal shift, anharmonicity and the rest of the zone, so they can't show that a crystal is stable. Against 15 or more crystals' measurements, r²SCAN's and HSE06's highest frequency was typically 2 or 3% off, more if soft. Our DFT code gives the force constants, or VASP the forces on displaced atoms, from which our own scripts take them. The scripts impose the crystal's symmetry and the acoustic sum rule, and find the modes."}, "notes": ["VASP calculated the vibrations at Γ from displacements in vdW-DF2, for the relaxed crystal."], "values": {"lowest_optical_vibration_at_Γ_in_cm⁻¹": 305, "highest_vibration_at_Γ_without_the_longitudinal_shift_in_cm⁻¹": 674}, "structure": {"cell": {"a": 3.085, "c": 3.547}, "sites": [["Mg", "1a", 0, 0, 0], ["B", "2d", "1/3", "2/3", 0.5]], "relaxed_in": "vdW-DF2", "starting_structure": "a measured one from the Crystallography Open Database"}, "notes_on_the_results": {"notes": ["Optical vibrations at Γ in cm⁻¹, each with the element that has the largest share of its kinetic energy: 305 (×2, 53% B), 363 (53% B), 426 (×2, 100% B), 674 (100% B).", "Each element's frequency in cm⁻¹, if one of its atoms moved in every primitive cell, all in step, with the other atoms held, as a root mean square over sites and directions: Mg 224 and B 405. That leaves out the forces between an atom and its own copies, the nearest 3.1 Å away, so an atom that moved alone could be far faster. The root mean square of all the frequencies at Γ, with the three acoustic ones as zero, is 355 cm⁻¹."]}, "run_times": {"this_calculation": ["VASP, vdW-DF2 forces in one displaced cell for Γ phonons, 8 runs (3 atoms, 8,379 k-points): 28 s to 1.9 min each on 16 vCPUs (AMD EPYC), summing to 8.1 min."]}}